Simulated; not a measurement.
{"material": "amorphous Sn₅₂Si₂₆Zn₂₂ oxide", "nominal_atomic_percent": {"O": 64.03, "Si": 9.35, "Sn": 18.71, "Zn": 7.91}, "how_its_cells_were_made": "The learned potential PET-MAD-S 1.6 cooled 6 melts of about 102 atoms (starting temperature 3500 to 3800 K) at 77 to 84 K/ps, with its pressure corrected to DFT's, to 45% of their starting temperature, and then to 300 K in a few ps. VASP, in r²SCAN+rVV10 without spin, then relaxed each glass's atoms and volume at 0 K. Springs kept the hot anions from pairing. So fast a quench leaves more disorder than a real glass has, and the composition may really crystallise or unmix.", "cell": "Number 2 of 6. One cell's values scatter about the glass's.", "atoms_in_the_cell": {"O": 66, "Si": 10, "Sn": 19, "Zn": 8}, "structure": {"method": "A learned potential's quench, last relaxed in r²SCAN+rVV10 by our DFT code.", "cubic_cell_side_angstrom": 10.996, "positions_angstrom": {"O": [[10.95, 0.05, 0.4], [5.95, 0.14, 9.05], [7.87, 2.47, 10.68], [3.21, 10.25, 7.82], [6.87, 10.46, 6.35], [2.74, 9.0, 10.66], [2.69, 0.87, 4.4], [5.12, 8.53, 8.91], [10.51, 7.81, 5.76], [10.73, 8.39, 11.0], [3.68, 3.22, 9.05], [2.84, 0.9, 10.03], [4.63, 1.2, 6.08], [9.35, 6.56, 7.77], [3.79, 3.25, 3.28], [6.28, 4.45, 3.9], [10.1, 3.35, 4.36], [2.51, 6.97, 4.51], [8.69, 6.08, 4.01], [4.23, 8.67, 5.89], [8.37, 1.47, 7.2], [10.95, 6.01, 9.79], [9.42, 10.4, 5.48], [2.28, 10.71, 1.97], [1.53, 9.82, 5.78], [9.04, 4.55, 9.59], [10.75, 3.02, 0.71], [1.26, 2.11, 2.59], [7.28, 5.21, 6.33], [10.95, 1.59, 6.18], [7.61, 6.54, 0.73], [10.14, 1.5, 9.2], [0.48, 8.38, 2.92], [0.32, 5.43, 4.84], [3.26, 7.99, 2.1], [6.36, 1.4, 2.1], [5.82, 7.27, 2.78], [4.1, 5.88, 7.96], [1.11, 4.63, 2.34], [2.42, 3.14, 0.41], [7.43, 8.61, 10.07], [7.46, 10.54, 3.69], [7.84, 8.34, 4.93], [6.07, 4.55, 1.24], [8.54, 4.32, 2.01], [8.21, 10.96, 0.25], [0.26, 0.05, 3.59], [1.7, 6.75, 0.58], [4.9, 2.17, 0.13], [8.94, 1.41, 2.63], [10.32, 6.27, 1.51], [5.08, 10.28, 0.37], [7.2, 1.93, 4.64], [0.7, 5.32, 7.46], [0.66, 10.33, 8.22], [9.85, 3.94, 7.5], [2.2, 3.51, 6.1], [8.96, 9.94, 8.42], [6.59, 2.88, 8.15], [1.92, 7.92, 7.55], [5.13, 3.77, 6.19], [6.4, 5.33, 9.58], [4.62, 9.76, 3.71], [5.15, 6.33, 5.36], [6.94, 7.75, 7.29], [4.32, 6.8, 10.97]], "Si": [[6.0, 4.93, 5.38], [1.83, 9.53, 7.36], [7.84, 9.9, 5.12], [1.19, 3.26, 1.47], [1.73, 0.67, 3.12], [3.07, 7.64, 0.51], [3.46, 2.39, 10.41], [0.07, 6.81, 0.19], [7.45, 1.12, 3.26], [10.25, 5.4, 8.44]], "Sn": [[3.56, 2.63, 5.06], [5.15, 4.29, 8.34], [9.56, 1.42, 0.66], [0.02, 9.31, 4.57], [0.25, 3.67, 6.02], [7.74, 4.56, 0.14], [7.02, 9.5, 8.31], [8.64, 2.81, 8.67], [1.24, 6.71, 6.11], [7.09, 5.79, 2.66], [6.5, 1.59, 6.49], [8.52, 6.81, 6.0], [6.4, 0.81, 0.08], [4.35, 7.79, 3.98], [4.94, 7.41, 7.15], [10.15, 4.95, 3.1], [4.03, 10.18, 9.62], [6.16, 7.17, 10.48], [10.04, 0.31, 7.43]], "Zn": [[4.08, 10.05, 1.96], [5.25, 3.15, 2.17], [10.12, 1.47, 4.31], [0.74, 9.53, 1.34], [9.22, 9.38, 10.41], [3.88, 10.51, 5.35], [1.57, 6.68, 2.78], [0.94, 0.51, 9.83]]}}, "density": {"method": "The volume that VASP's r²SCAN+rVV10 gave after the learned potential's quench.", "known_error": "It was 4% from the measured density (root mean square) in 45 oxide glasses and dense films.", "g_per_cm3": 5.14}, "thermal_conductivity": {"method": "Calculated by the harmonic theory of Allen and Feldman, in r²SCAN+rVV10 without spin, by our plane-wave PAW DFT code. That relaxed the cell's atoms again at its volume, to 0.003 eV/Å, and found its force constants by perturbation theory, at 500 eV and Γ. They were interpolated to 4×4×4 wavevectors, with the long-ranged forces of the Born charges. A mode's diffusivity sums its couplings to the others by the heat flux, and we gave that sum's delta function a Gaussian's standard deviation of 1.2 meV, which is four spacings of the lower half of the modes. The modes have Bose–Einstein statistics, and the structure is frozen at every temperature. Anharmonicity, the long free paths of sound waves, any electrons' heat and a film's interfaces are left out.", "known_error": "It usually reads low, and it failed its check on films. For about 55 bulk oxide glasses at room temperature, it gave a median 0.8 of the measured value, and 0.65 to 1.1 for eight in ten. About a quarter of those were measured as diffusivities, which we multiplied by our own heat capacities. For 19 oxide and nitride films the median was 0.8 too, but that range was 0.5 to 1.6, and it predicted the changes between one laboratory's films no better than assuming none. In–Zn and In–Ga–Zn oxides read 0.45 to 0.75, and no oxide of Hf or Zr could be checked. Other temperatures are nearly unchecked, and the cold values can be much lower still, as Si₃N₄'s was at 100 K.", "at_300_k_w_per_m_k": 0.69, "along_x_y_and_z_at_300_k_w_per_m_k": [0.655, 0.659, 0.756], "by_temperature_w_per_m_k": {"100 K": 0.395, "150 K": 0.516, "200 K": 0.596, "250 K": 0.651, "300 K": 0.69, "400 K": 0.739, "500 K": 0.768, "600 K": 0.785}}, "dielectric_response": {"method": "Perturbation theory in r²SCAN+rVV10 by our DFT code, on a shifted 2×2×2 mesh, with the ions' part from the harmonic modes at Γ. One soft mode can dominate that part in a cell.", "known_error": "These weren't themselves checked against measurements. In 356 oxide cells both constants were a median 2% above those of a method in VASP, whose static constant erred by about 25% against measured oxides. That one was 1.6 to 1.8 times too high for five of nine films with much La or Zr, and only 0.4 to 0.6 of the four highest measured constants, those of Nb₂O₅, SrTa₂O₆, LaLuO₃ and a bismuth borate.", "electronic_dielectric_constant": 3.53, "static_dielectric_constant": 11.2, "mean_born_charges_e": {"O": -1.91, "Si": 3.41, "Sn": 3.92, "Zn": 2.22}}, "run_times": ["r²SCAN+rVV10 relaxation, perturbation theory with a field and Allen–Feldman sums in our DFT code (103 atoms): 532 s on 16 vCPUs (AMD EPYC)."]}